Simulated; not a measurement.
{"formula": "SrCo2(AsO4)2", "space_group": "R-3", "property": "phonon spectrum", "method": {"name": "harmonic phonons by finite displacements in r²SCAN+U", "program": "The DFT code for the forces and phonopy 4.13 for the interpolation, with our own scripts for the force constants and sums", "known_error": "In our tests of r²SCAN on magnetic insulators, mostly with a U, the highest optical frequency at Γ, without any longitudinal shift, was typically 1% from the measured one and at worst 35% (17 crystals), and the entropy, which lacks the spins' part, up to 22% too low (4)."}, "notes": ["The force constants are from frozen waves at 4 distinct wavevectors, on a superlattice that is at least 9 Å across.", "The LO–TO splitting is from Born charges and ε∞ found by perturbation theory with PBEsol+U, on the crystal as relaxed in PBEsol+U, with a U of 3.32 eV on Co, so the longitudinal modes and the highest frequency are less sure than the rest.", "The optical frequencies at Γ are without the shift of the longitudinal modes.", "On a superlattice under 10 Å across the displacements may be off by 5% or more, since it has few of the long waves on which they rest.", "The sums over the modes are given whether or not the crystal survives to each temperature, and leave out anharmonicity, thermal expansion and the spins' part.", "An instability between the calculated wavevectors could be missed, as could a weak one to a uniform strain.", "The Debye temperature is that of a Debye spectrum with the same mean frequency, and can lie far from the usual one, which rests on the sound waves.", "The dispersion's lines are in the reciprocal axes of the conventional cell, and run from Γ up to the wave that doubles the primitive cell. A point with * is interpolated, which is least sure for the lowest branches, and can make a real mode imaginary. At ζ = 0 the longitudinal modes have their shift for that direction. On a superlattice under 10 Å across, a low mode with * can be off by half or more, as one was in our test of HfVGe.", "Wavevectors q are in the reciprocal axes of the conventional cell.", "The remaining notes are on the crystal's structure and ground state.", "In our tests on oxides, the gap in r²SCAN with a U missed measured ones by 0.5 eV on average, and was about as often too wide as too narrow.", "r²SCAN+U can choose the wrong magnetic order, or give one to a crystal that really has none."], "caution": "The crystal's structure or ground state is in some doubt; see the notes after the results.", "values": {"has_imaginary_modes": false, "highest_frequency_cm-1": 925, "optical_frequencies_at_gamma_cm-1": [59, 59, 96, 138, 138, 145, 145, 148, 184, 184, 198, 251, 251, 259, 263, 263, 357, 370, 370, 374, 374, 383, 432, 439, 439, 440, 440, 450, 733, 733, 752, 752, 763, 800, 883, 910], "highest_longitudinal_frequency_at_gamma_cm-1": 921, "frequencies_at_zone_boundary_cm-1": {"q = (0, 1/2, 1)": [50, 71, 73, 108, 108, 110, 141, 147, 149, 158, 170, 189, 191, 194, 226, 234, 246, 258, 269, 333, 353, 358, 363, 382, 391, 405, 422, 464, 468, 473, 477, 747, 750, 761, 777, 780, 821, 887, 888], "q = (0, 0, 3/2)": [51, 51, 55, 55, 62, 99, 99, 116, 153, 157, 157, 199, 221, 221, 238, 238, 251, 251, 261, 355, 355, 383, 392, 392, 418, 437, 437, 440, 440, 444, 451, 733, 733, 752, 752, 793, 800, 909, 925], "q = (1/2, 0, 1/2)": [51, 65, 72, 79, 101, 109, 150, 155, 162, 176, 178, 187, 198, 205, 206, 206, 245, 259, 271, 332, 346, 358, 365, 388, 391, 408, 423, 462, 466, 473, 479, 747, 751, 761, 775, 781, 823, 883, 890]}, "dispersion_cm-1": {"(ζ, 0, 0)": {"ζ = 0": [0, 0, 0, 59, 93, 96, 138, 145, 145, 148, 151, 184, 184, 198, 251, 259, 263, 263, 270, 357, 370, 370, 374, 379, 383, 432, 439, 440, 440, 450, 486, 733, 752, 752, 763, 800, 807, 883, 910], "ζ = 3/4*": [44, 51, 76, 79, 89, 114, 120, 131, 151, 170, 178, 187, 189, 209, 227, 236, 249, 256, 270, 348, 357, 361, 366, 390, 399, 403, 436, 454, 455, 463, 481, 738, 753, 754, 764, 786, 812, 896, 903], "ζ = 3/2": [50, 71, 73, 108, 108, 110, 141, 147, 149, 158, 170, 189, 191, 194, 226, 234, 246, 258, 269, 333, 353, 358, 363, 382, 391, 405, 422, 464, 468, 473, 477, 747, 750, 761, 777, 780, 821, 887, 888]}, "(ζ, ζ, 0)": {"ζ = 0": [0, 0, 0, 59, 93, 96, 138, 145, 145, 148, 151, 184, 184, 198, 251, 259, 263, 263, 270, 357, 370, 370, 374, 379, 383, 432, 439, 440, 440, 450, 486, 733, 752, 752, 763, 800, 807, 883, 910], "ζ = 1/3*": [62, 65, 68, 85, 115, 123, 132, 141, 153, 158, 175, 180, 198, 213, 221, 230, 232, 256, 279, 317, 353, 359, 371, 379, 392, 405, 420, 456, 461, 480, 484, 746, 747, 771, 779, 800, 801, 884, 888], "ζ = 1/2": [50, 71, 73, 108, 108, 110, 141, 147, 149, 158, 170, 189, 191, 194, 226, 234, 246, 258, 269, 333, 353, 358, 363, 382, 391, 405, 422, 464, 468, 473, 477, 747, 750, 761, 777, 780, 821, 887, 888]}, "(0, 0, ζ)": {"ζ = 0": [0, 0, 0, 59, 59, 138, 138, 140, 145, 145, 148, 184, 184, 198, 251, 251, 261, 263, 263, 370, 370, 374, 374, 383, 415, 438, 439, 439, 440, 440, 450, 733, 733, 752, 752, 790, 800, 910, 921], "ζ = 3/4*": [32, 32, 41, 58, 58, 115, 115, 129, 151, 155, 155, 198, 200, 200, 251, 251, 254, 254, 261, 360, 360, 383, 386, 386, 416, 438, 438, 440, 440, 440, 451, 733, 733, 752, 752, 792, 800, 910, 923], "ζ = 3/2": [51, 51, 55, 55, 62, 99, 99, 116, 153, 157, 157, 199, 221, 221, 238, 238, 251, 251, 261, 355, 355, 383, 392, 392, 418, 437, 437, 440, 440, 444, 451, 733, 733, 752, 752, 793, 800, 909, 925]}}, "density_of_states": {"bin_width_cm-1": 50, "percent_of_modes": [2, 10, 9, 13, 9, 6, 3, 12, 6, 10, 0, 0, 0, 0, 3, 10, 3, 4, 1]}, "mean_frequency_cm-1": 368, "mean_frequency_by_element_cm-1": {"Sr": 78, "Co": 213, "As": 329, "O": 453}, "debye_temperature_of_the_mean_frequency_K": 706, "widest_gap_cm-1": 241, "branch_groups": [{"branches": 19, "range_cm-1": [0, 280], "kinetic_energy_percent": {"O": 37, "Co": 28, "As": 20, "Sr": 16}}, {"branches": 12, "range_cm-1": [317, 492], "kinetic_energy_percent": {"O": 85}}, {"branches": 6, "range_cm-1": [733, 823], "kinetic_energy_percent": {"O": 87, "As": 13}}, {"branches": 2, "range_cm-1": [882, 925], "kinetic_energy_percent": {"O": 82, "As": 18}}], "zero_point_energy_meV_per_atom": 68.5, "vibrational_free_energy_meV_per_atom": {"50 K": 68, "100 K": 66, "200 K": 55, "298 K": 37, "600 K": -54, "1000 K": -230}, "vibrational_entropy_J_per_K_mol_atoms": {"50 K": 2.0, "100 K": 6.1, "200 K": 14.4, "298 K": 21.2, "600 K": 35.9, "1000 K": 48.0}, "isochoric_heat_capacity_J_per_K_mol_atoms": {"50 K": 3.7, "100 K": 8.7, "200 K": 15.2, "298 K": 18.8, "600 K": 22.9, "1000 K": 24.1}, "isochoric_specific_heat_at_298_K_J_per_g_K": 0.505, "mean_on_site_force_constant_N_per_m": {"Sr": 44, "Co": 188, "As": 769, "O": 250}, "rms_displacement_along_one_axis_at_298_K_Å": {"Sr": 0.14, "Co": 0.08, "As": 0.073, "O": 0.1}, "rms_displacement_along_one_axis_at_0_K_Å": {"Sr": 0.053, "Co": 0.041, "As": 0.035, "O": 0.06}, "rms_displacement_by_axis_at_298_K_Å": {"Sr": {"c": 0.119, "perpendicular to c": 0.149}, "Co": {"c": 0.097, "perpendicular to c": 0.07}, "As": {"c": 0.081, "perpendicular to c": 0.069}, "O": {"c": 0.105, "perpendicular to c": 0.098}}}, "structure": {"cell": {"a": 4.996, "c": 22.101}, "sites": [["Sr", "3a", 0, 0, 0], ["Co", "6c", 0, 0, 0.1723], ["As", "6c", 0, 0, 0.4201], ["O", "6c", 0, 0, 0.3452], ["O", "18f", 0.0005, 0.3514, 0.778]], "relaxed_in": "r²SCAN+U (U = 2.3 eV on Co)", "starting_structure": "a calculated one from the Open Quantum Materials Database"}, "ground_state": {"method": "r²SCAN+U", "program": "dft", "energy_above_hull_meV_per_atom": 19, "magnetic_order": "ferromagnetic", "kind_of_order_is_decided_in_this_method": false}, "notes_on_the_results": {"notes": ["The zone's boundary is listed only where a wave doubles the cell. The softest mode there has 94% of its kinetic energy on Sr, and moves the atoms mostly perpendicular to c. Sr moves furthest.", "The forces are those of its calculated ferromagnetic order at 0 K.", "The remaining notes are on the crystal's structure and ground state.", "The crystal lies 19 meV per atom above another structure of this formula, one from the Materials Project in space group P-1.", "The magnetic order is undecided, since the lowest states are too close to rank with confidence.", "The gap depends on the order: in r²SCAN+U and on the same k-points, another state, with opposed spins and no net moment, has a gap that is 0.09 eV wider."]}, "run_times": {"this_property": ["r²SCAN+U single point (13 atoms, 128 k-points, spin-polarised): 28 s on 4 vCPUs (Intel Xeon).", "r²SCAN+U single point, 63 runs (spin-polarised): from 13 s (13 atoms, 128 k-points) to 2.6 min (26 atoms, 64 k-points) on 16 vCPUs, summing to 57 min.", "PBEsol+U single point, 5 runs (13 atoms, spin-polarised): from 9 s (64 k-points) to 42 s (256 k-points) on 4 vCPUs (Intel Xeon), summing to 90 s.", "PBEsol+U search for the lowest filling of the orbitals, 2 runs (13 atoms, 25 k-points, spin-polarised, light settings): 10 to 54 s each on 4 vCPUs (Intel Xeon).", "PBEsol+U relaxation (13 atoms, 64 k-points, spin-polarised, 5 steps): 15 s on 4 vCPUs (Intel Xeon).", "PBEsol+U single point with band energies (13 atoms, 256 k-points, bands at 79 k-points, spin-polarised): 16 s on 16 vCPUs (Intel Xeon).", "PBEsol+U single point with band energies (13 atoms, 256 k-points, bands at 22 k-points, spin-polarised): 33 s on 4 vCPUs (Intel Xeon).", "PBEsol+U DFPT permittivity and Born charges with their ground state (13 atoms, 108 k-points, further k-points of its own for the field's response, spin-polarised): 39 s on 16 vCPUs (AMD EPYC).", "phonopy, phonon spectrum and thermal properties from given force constants (13 atoms): 20 s on 4 vCPUs (Intel Xeon).", "phonopy, phonon density of states from given force constants (13 atoms): 10 s on 4 vCPUs (Intel Xeon).", "phonopy, phonon dispersion from given force constants (13 atoms): 2 s on 4 vCPUs (Intel Xeon).", "Together these used 16 vCPU-hours."]}}